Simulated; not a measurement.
{"formula": "C6H4CuN4O2", "space_group": "P2_1/c", "property": "effective masses", "method": {"name": "r²SCAN+rVV10 without spin–orbit coupling or phonons, as the bare bands' conductivity masses, averaged over each edge's carriers at 300 K", "program": "The DFT code and BoltzTraP2 26.3.1"}, "notes": ["A carrier's mass is the harmonic mean over directions.", "The distance to the next band is the least at one k-point, among the states within 0.1 eV of the edge.", "The moments are held in their order, which a real crystal may have lost at 300 K. Another order, even of nearly the same energy, can halve or double a heavy mass.", "Values are capped at 50 mₑ. A heavier mass is only rough, and the interpolation's noise can make it far too light.", "Coordinates of k are in the reciprocal axes of the conventional cell.", "The remaining notes are on the crystal's structure and ground state.", "r²SCAN makes azides too stable beside N₂. So an azide can seem stable though the real one would release energy by giving off N₂.", "Without a U, the gap in r²SCAN+rVV10 of a compound with moments on an open d shell can be several times too narrow.", "r²SCAN+rVV10 can choose the wrong magnetic order, or give one to a crystal that really has none."], "caution": "Some of these results are doubtful; see the notes after them.", "values": {"electron_mass_mₑ": "over 50", "electron_masses_by_direction_mₑ": {"at 10° from a": 27, "at 10° from the normal to the ab plane": "over 50", "along b": "over 50"}, "electron_density_of_states_mass_mₑ": 12, "effective_density_of_conduction_states_at_300_K_per_cm3": 1e+21, "conduction_bottom_at": "zone-boundary point k = (0.5, 0.5, 0)", "distance_to_the_next_conduction_band_of_its_spin_eV": 0.1, "hole_mass_mₑ": 49, "hole_masses_by_direction_mₑ": {"at 4° from c": 22, "at 4° from the normal to the bc plane": "over 50", "along b": "over 50"}, "hole_density_of_states_mass_mₑ": 14, "effective_density_of_valence_states_at_300_K_per_cm3": 1.4e+21, "valence_top_at": "zone-boundary point k = (0, 0.5, 0)", "distance_to_the_next_valence_band_of_its_spin_eV": 0.12}, "structure": {"cell": {"a": 4.813, "b": 13.8, "c": 11.606, "beta": 114.17}, "sites": [["Cu", "4e", 0.0845, 0.091, 0.4426], ["C", "4e", 0.0078, 0.6581, 0.471], ["C", "4e", 0.1774, 0.0842, 0.1008], ["C", "4e", 0.1903, 0.0675, 0.2203], ["C", "4e", 0.1549, 0.6903, 0.3012], ["C", "4e", 0.1798, 0.7115, 0.4221], ["C", "4e", 0.3845, 0.7092, 0.9986], ["O", "4e", 0.3327, 0.6723, 0.0857], ["O", "4e", 0.4002, 0.1852, 0.5329], ["N", "4e", 0.0296, 0.1204, 0.2686], ["N", "4e", 0.1043, 0.041, 0.6073], ["N", "4e", 0.2089, 0.0791, 0.7095], ["N", "4e", 0.3075, 0.114, 0.8079], ["H", "4e", 0.0223, 0.6738, 0.5646], ["H", "4e", 0.3111, 0.04, 0.0655], ["H", "4e", 0.3338, 0.0117, 0.2814], ["H", "4e", 0.2845, 0.7295, 0.259]], "relaxed_in": "r²SCAN+rVV10", "starting_structure": "a measured one from the Crystallography Open Database"}, "ground_state": {"method": "r²SCAN+rVV10", "program": "dft", "energy_above_hull_meV_per_atom": 313, "magnetic_order": "antiferromagnetic", "kind_of_order_is_decided_in_this_method": false}, "notes_on_the_results": {"notes": ["Electrons, whose edge lies at the zone-boundary point k = (0.5, 0.5, 0): 27.1 mₑ at 10° from a, 100 at 10° from the normal to the ab plane and 28000 along b, with a harmonic mean of 64. Their density-of-states mass, with all bands and valleys, is 11.7 mₑ. At the edge's own wavevector, the next band of its spin lies 0.16 eV higher. Among the states within 0.1 eV of the edge, that vertical distance falls to about 0.10 eV.", "Holes, whose edge lies at the zone-boundary point k = (0, 0.5, 0): 21.6 mₑ at 4° from c, 73 at 4° from the normal to the bc plane and 660 along b, with a harmonic mean of 48.7. Their density-of-states mass, with all bands and valleys, is 14.4 mₑ. At the edge's own wavevector, the next band of its spin lies 0.29 eV lower. Among the states within 0.1 eV of the edge, that vertical distance falls to about 0.12 eV.", "HSE06 puts the conduction bottom at zone-boundary point k = (0.5, 0, −0.5), so the electrons' masses may differ from these.", "The gap of these bands, 1.30 eV, is well under HSE06's, 3.20, but HSE06 can overstate the gaps of such compounds, so either may be the nearer.", "The remaining notes are on the crystal's structure and ground state.", "The magnetic order is undecided, since the lowest states are too close to rank with confidence.", "The gap depends on the order: in r²SCAN+rVV10 and on the same k-points, another state, with a net moment of 1.0 μB per formula unit, has a gap that is 0.06 eV narrower."], "on_the_method": {"known_error": "We have no test on magnets or on bands as narrow as its electrons' and holes', whose masses depend strongly on the functional, and whose real carriers often hop as small polarons."}}, "run_times": {"this_property": ["r²SCAN+rVV10 single point with band energies, 5 runs (68 atoms, 56 k-points, spin-polarised): from 67 s (bands at 54 k-points) to 6.2 min (bands at 320 k-points) on 16 vCPUs, summing to 13 min.", "BoltzTraP2, band interpolation and Boltzmann transport (68 atoms, 12 bands, 56 irreducible k-points): 4 s on 4 vCPUs (Intel Xeon).", "Together these used 3.6 vCPU-hours."]}}